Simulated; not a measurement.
{"series": "Selective deposition: Ti(NMe₂)₄ [tetrakis(dimethylamido)titanium], after each inhibitor, on two surfaces. The first is bare Ru(0001), and the second is amorphous SiO₂ with 4.1 OH per nm²", "what_changes": "the inhibitor", "about": "These values are gathered from the members' own records, and the series may have further members that aren't given here. A pair of members is compared in the methods that have both. The methods disagree on it if two put it in opposite orders, each by more than any stated margin, and it's otherwise too close to tell if one is within that margin. Signs are counted likewise. A percentage is null where the mean size is within the margin. Agreement between methods doesn't show that they're right.", "quantities": [{"quantity": "the inhibitor's binding energy on the first clean surface less that on the second, in eV, which is negative where the first binds it more strongly", "methods_and_checks": ["Plane-wave PAW DFT, on periodic slabs. Learned potentials quenched any glass and proposed the poses and paths, and r²SCAN+rVV10 refined the lowest, so it gives the structures, bond lengths and charges. The other functionals' energies are single points on those structures, with hybrids only where the slab has a gap. A lower pose or path may exist, and only a few sorts of first reaction were searched. This method's transition states missed our check against measurements: r²SCAN+rVV10 put 18 of 19, mostly of small molecules on silicon and metals, lower against the gas than experiments do, and was off by 0.38 eV on average (76% of their mean size, or 3.7 decades in a rate at 250 °C), and rev-vdW-DF2 by 0.30 eV (59%). A second check judged r²SCAN+rVV10's mean errors by pass marks that we fixed beforehand. Its measurements are mostly of small molecules, and its desorptions mostly of weakly bound ones, near 200 K. The 55 free-energy barriers to desorption from metals were 22% off, mostly too high, which passes, but is no better than guessing one value for all (rev-vdW-DF2 was 30% off, mostly too low, and misses). Without Au and Ag r²SCAN+rVV10's error is 32%, which would miss. The 31 on bare oxides and graphite were 18% off, which passes (rev-vdW-DF2 was 29% off, and misses). The 20 prefactors of desorption were 1.5 decades off, mostly too high, which only just passes, but is no better than guessing one value for all. The 16 free-energy barriers to a first reaction on metals were 26% off, mostly too low, which misses (rev-vdW-DF2 was 26% off, mostly too low, and misses). The 14 free-energy barriers to a layer's decomposition on metals were 51% off, mostly too high, which misses, and is no better than guessing one value for all (rev-vdW-DF2 was 50% off, and misses). The worst was four times too high, in a perfect layer that left its fragments no free site, and 3 more layers gave no value. The 10 chances that a precursor reacts at a collision were 4.2 decades off, too high in 8, which misses, and is no better than guessing one value for all (rev-vdW-DF2 was 4.0 decades off, too high in 8, and misses). About half of those references are our estimates from the dose that saturates a face, whereas the calculation is for its best site. The 12 chances that H₂ or CH₄ reacts at a collision with a metal were 1.6 decades off, too high in 12, which passes (rev-vdW-DF2 was 1.0 decades off, too high in 10, and passes). The 43 full layers' densities were 27% off, which misses. On metals the outcome was right for 42 of 43 molecules that react on heating, and 18 of 27 that leave whole, which misses. Another 5 of its slowest cases hadn't ended. No rate was checked for a precursor of Mo, Ru or Hf, on a native oxide, or for any precursor on a layer. These are calculated steps on ideal slabs, and no forecast of whether or where a film grows, even where the methods agree. A rule that we built on such steps called 22 of 50 published cases of selective deposition rightly (44%), where always saying “no selectivity” gets 25."], "members": [{"member": "AcOH [acetic acid]", "r²SCAN+rVV10": -0.01, "rev-vdW-DF2": 0.13, "optB88-vdW": 0.24}, {"member": "BuSH [butanethiol]", "r²SCAN+rVV10": -1.14, "rev-vdW-DF2": -0.87, "optB88-vdW": -0.57}, {"member": "Hacac [acetylacetone (enol)]", "r²SCAN+rVV10": -1.01, "rev-vdW-DF2": -0.6, "optB88-vdW": -0.2}, {"member": "SiMe₂(NMe₂)₂ [bis(dimethylamino)dimethylsilane]", "r²SCAN+rVV10": -0.78, "rev-vdW-DF2": -0.4, "optB88-vdW": -0.21}, {"member": "aniline", "r²SCAN+rVV10": -2.34, "rev-vdW-DF2": -2.0, "optB88-vdW": -1.44}], "agreement": {"margin": 0.05, "all methods": {"on_each_member's_sign": {"agree": 4, "disagree": 0, "too_close_to_tell": 1}, "on_each_pair's_order": {"agree": 9, "disagree": 0, "too_close_to_tell": 1}}, "rev-vdW-DF2 against r²SCAN+rVV10": {"on_each_member's_sign": {"agree": 4, "disagree": 0, "too_close_to_tell": 1}, "on_each_pair's_order": {"disagree": 0}, "mean_difference": 0.308, "mean_absolute_difference_as_percent_of_the_mean_size": 29.2, "mean_absolute_difference_in_changes_between_members_as_percent_of_their_mean_size": 12.9}, "optB88-vdW against r²SCAN+rVV10": {"on_each_member's_sign": {"agree": 4, "disagree": 0, "too_close_to_tell": 1}, "on_each_pair's_order": {"agree": 9, "disagree": 0, "too_close_to_tell": 1}, "mean_difference": 0.62, "mean_absolute_difference_as_percent_of_the_mean_size": 58.7, "mean_absolute_difference_in_changes_between_members_as_percent_of_their_mean_size": 30.7}}}]}